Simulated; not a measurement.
{"formula": "PuBi2", "space_group": "Cmcm", "property": "Bader charges", "method": {"name": "r²SCAN+rVV10, with Bader's analysis of the density", "program": "our DFT code", "known_error": "In our tests on over 100 crystals, our DFT code's and VASP's mean charges of an element differed by 0.01 e in the median, and by about 0.3 e at most, in perchlorates, where our DFT code's match a calculation with all the electrons."}, "notes": ["Sites are numbered by element in the order of the structure's list, and are given only where an element's atoms differ by 0.05 e or more.", "A Bader charge is not an oxidation state: in a salt it's usually smaller, and in an alloy it also counts how the atoms share the space.", "Our own script averages the atoms' charges, and gives any maximum of the density on a bond between two like atoms of a non-metal or metalloid to those atoms.", "Electrons between the atoms, as in an electride, count as an atom's unless the density has a maximum there.", "The values leave out spin–orbit coupling.", "The remaining notes are on the crystal's structure and ground state.", "A partly filled 5f shell has several states in r²SCAN, and a calculation can end in one that is up to 0.1 eV per atom above the lowest, with another gap and another ranking of the magnetic orders. In our tests, r²SCAN's volumes for metals with moments on plutonium ran from 6% too small to 10% too large.", "The ground state's moments on plutonium are the spins alone, without the orbital moments that spin–orbit coupling brings. The real moments on plutonium, and their order, may be quite different, and in many such metals they vanish.", "DFT can miss strong correlation in the 5f bands of plutonium, so the real states at the Fermi level may be quite different.", "r²SCAN+rVV10 can give a metal moments that are too large, or that the real one lacks, and can choose the wrong order."], "caution": "The crystal's structure or ground state is in some doubt; see the notes after the results.", "values": {"mean_charges_e": {"Pu": 1.2, "Bi": -0.6}, "charges_of_unlike_sites_e": {"Bi1": -0.77, "Bi2": -0.44}, "mean_basin_volumes_Å3": {"Pu": 24.0, "Bi": 32.3}}, "structure": {"cell": {"a": 4.534, "b": 17.06, "c": 4.585}, "sites": [["Pu", "4c", 0, 0.099, 0.25], ["Bi", "4c", 0, 0.4305, 0.25], ["Bi", "4c", 0, 0.7495, 0.25]], "relaxed_in": "r²SCAN+rVV10", "starting_structure": "a calculated one, made by putting other elements into a structure from the Materials Project or the Crystallography Open Database and relaxing it with the learned potential PET-OMat"}, "ground_state": {"method": "r²SCAN+rVV10", "program": "our DFT code", "energy_above_hull_meV_per_atom": 0, "magnetic_order": "antiferromagnetic"}, "notes_on_the_results": {"notes": ["The remaining notes are on the crystal's structure and ground state.", "In its magnetic order, a distortion shifts atoms by up to 0.01 Å, which is averaged out in the structure that is given.", "Spin–orbit coupling takes the ground state's density of states at the Fermi level from 0.88 to 1.13 per eV per atom. So large a change may come from a sharp peak, and is then unreliable."]}, "run_times": {"this_property": ["Our DFT code, r²SCAN+rVV10 single point with Bader charges (12 atoms, 270 k-points, spin-polarised): 2.3 min on 16 vCPUs (Intel Xeon)."]}}